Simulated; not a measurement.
{"formula": "Sr4Ca3Ag2", "space_group": "C2/m", "property": "relaxed structure and formation energy", "method": {"name": "r²SCAN", "program": "dft", "known_error": "On alloys and other crystals with few anions or none in our tests, it missed measured formation enthalpies by 0.05 eV per atom and volumes by 1.5% on average. Its competing phases and elements may have used any of our builds. Put on one zero, their energies agreed within 0.13 meV per atom in nine of ten, but about one magnetic run in fifty ended in another state."}, "notes": ["A learned potential took the relaxation's first steps, and DFT finished it. No distortion of lower symmetry was looked for, except any that an order of spins or orbitals brings, so the crystal may be unstable against one.", "In our tests the cohesive energies of 22 transition metals missed by 0.4 eV per atom on average, and a compound carries its elements' errors in proportion.", "The states at the Fermi level are averaged over about 0.1 eV.", "A label such as Sr1 counts that element's sites, in the structure's order."], "structure": {"cell": {"a": 18.844, "b": 4.292, "c": 10.143, "beta": 114.72}, "sites": [["Sr", "4i", 0.2308, 0, 0.1509], ["Sr", "4i", 0.3753, 0, 0.6173], ["Ca", "2a", 0, 0, 0], ["Ca", "4i", 0.0733, 0, 0.6963], ["Ag", "4i", 0.3939, 0, 0.0662]], "relaxed_in": "r²SCAN", "before_relaxation": {"source": "a calculated one from the Alexandria database", "space_group": "C2/m", "cell": {"a": 18.982, "b": 4.276, "c": 10.045, "beta": 114.92}, "sites": [["Sr", "4i", 0.2329, 0, 0.1551], ["Sr", "4i", 0.3756, 0, 0.6189], ["Ca", "2a", 0, 0, 0], ["Ca", "4i", 0.073, 0, 0.6943], ["Ag", "4i", 0.3943, 0, 0.0628]]}}, "values": {"formation_energy_eV_per_atom": null, "cohesive_energy_eV_per_atom": 2.26, "band_gap_eV": 0.0, "states_at_fermi_level_per_eV_per_atom": 0.56, "unenhanced_sommerfeld_coefficient_mJ_per_K2_per_mol_of_atoms": 1.32, "density_g_per_cm3": 3.06, "volume_Å3_per_atom": 41.4, "magnetic_order": "antiferromagnetic", "kind_of_order_is_decided_in_this_method": true, "net_moment_μB_per_formula_unit": 0.0, "dimensions_of_bonding": 3, "is_polar": false, "nearest_neighbours_Å": {"Ca–Ag": 3.09, "Sr–Ag": 3.26, "Sr–Ca": 3.96}, "neighbours": {"Sr1": "3 Ag (2 at 3.26 and 1 at 3.52 Å), 4 Ca (1 at 3.96, 2 at 3.98 and 1 at 4.32 Å) and 7 Sr at 4.04 to 4.36 Å", "Sr2": "6 Ca (2 at 4.08, 2 at 4.19 and 2 at 4.27 Å), 1 Ag at 4.19 Å and 5 Sr (2 at 4.25, 2 at 4.29 and 1 at 4.36 Å)", "Ca1": "4 Ag at 3.19 Å, 2 Ca at 3.87 Å and 6 Sr (2 at 3.96 and 4 at 4.19 Å)", "Ca2": "2 Ag at 3.09 Å (88° apart), 2 Ca at 3.78 and 3.87 Å and 7 Sr at 3.98 to 4.32 Å [2 more Ca at 4.29 Å]", "Ag": "4 Ca (2 at 3.09 and 2 at 3.19 Å) and 4 Sr (2 at 3.26, 1 at 3.52 and 1 at 4.19 Å)"}, "energy_above_hull_meV_per_atom": null}, "notes_on_the_results": {"notes": ["The energy above the hull has no value, since the competing phases weren't searched for spins that no one atom holds, which could lower them too. Nor were the elements, so the formation energy, which such spins could change by much of its size, has no value either.", "The spin density's absolute value adds up to 2.36 μB per formula unit, and the moments within atomic spheres, without their signs, to 0.07. Before it's relaxed, this state lies 8.4 meV per atom below the one without spin. Another pattern of the spins is too close in energy to rank, so the pattern is in doubt, and with it the bands near the Fermi level. DFT often gives a metal weak moments that the real one lacks, so this one's may not be real."]}, "run_times": {"relaxation_and_ground_state": ["The learned potential PET-MAD, first guess at the structure, which DFT may not use (9 atoms): 14 s on 4 vCPUs (AMD EPYC).", "r²SCAN single point, 3 runs (9 atoms): from 15 s (96 k-points, light settings) to 73 s (36 k-points, spin-polarised) on 4 vCPUs (AMD EPYC), summing to 1.7 min.", "r²SCAN single point, 7 runs (spin-polarised, light settings): from 19 s (9 atoms, 96 k-points) to 91 s (18 atoms, 48 k-points) on 16 vCPUs (AMD EPYC), summing to 6.8 min.", "r²SCAN relaxation, 4 runs: from 22 s (9 atoms, 240 k-points, 4 steps) to 2.0 min (18 atoms, 144 k-points, spin-polarised, 2 steps) on 16 vCPUs (AMD EPYC), summing to 3.8 min.", "r²SCAN single point, 21 runs: from 15 s (9 atoms, 80 k-points, light settings) to 17 min (9 atoms, 240 k-points, spin-polarised) on 4 vCPUs (Intel Xeon), summing to 90 min.", "r²SCAN relaxation (9 atoms, 240 k-points, spin-polarised, 4 steps): 4.9 min on 16 vCPUs (Intel Xeon).", "r²SCAN single point with band energies (9 atoms, 240 k-points, bands at 204 k-points, spin-polarised): 12 min on 4 vCPUs (Intel Xeon).", "Together these used 11 vCPU-hours."]}}